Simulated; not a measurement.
{"formula": "Sc3MgN", "space_group": "Cm", "property": "Bader charges", "method": {"name": "r²SCAN, with Bader's analysis of the density", "program": "our DFT code", "known_error": "In our tests on over 100 crystals, our DFT code's and VASP's mean charges of an element differed by 0.01 e in the median, and by about 0.3 e at most, in perchlorates, where our DFT code's match a calculation with all the electrons."}, "notes": ["Sites are numbered by element in the order of the structure's list, and are given only where an element's atoms differ by 0.05 e or more.", "A Bader charge is not an oxidation state: in a salt it's usually smaller, and in an alloy it also counts how the atoms share the space.", "Our own script averages the atoms' charges, and gives any maximum of the density on a bond between two like atoms of a non-metal or metalloid to those atoms.", "The remaining notes are on the crystal's structure and ground state.", "r²SCAN can give a metal moments that are too large, or that the real one lacks, and can choose the wrong order."], "caution": "Some of these results are doubtful; see the notes after them.", "structure": {"cell": {"a": 21.95, "b": 3.231, "c": 5.545, "beta": 104.13}, "sites": [["Sc", "2a", 0, 0, 0], ["Sc", "2a", 0.114, 0, 0.7717], ["Sc", "2a", 0.2459, 0, 0.5394], ["Sc", "2a", 0.367, 0, 0.0162], ["Sc", "2a", 0.4982, 0, 0.494], ["Sc", "2a", 0.6144, 0, 0.2772], ["Mg", "2a", 0.7411, 0, 0.0369], ["Mg", "2a", 0.872, 0, 0.5266], ["N", "2a", 0.0565, 0, 0.3873], ["N", "2a", 0.5579, 0, 0.8859]], "relaxed_in": "r²SCAN", "starting_structure": "a calculated one from the Alexandria database"}, "values": {"mean_charges_e": null}, "ground_state": {"method": "r²SCAN", "program": "our DFT code", "energy_above_hull_meV_per_atom": 62, "magnetic_order": "ferromagnetic"}, "notes_on_the_results": {"notes": ["A run for this analysis departs from the ground state's: a moment differs by 0.75 μB. So one of the two isn't converged, or they are in different states. For that reason its figures, which follow, don't count as the crystal's values.", "Bader charges, in e, as each element's mean: Sc +0.97, Mg −0.64 and N −2.06.", "The density has maxima away from the nuclei, whose 0.21 electrons per formula unit belong to no atom.", "Where an element's atoms differ, their charges by site are: Sc1 +1.33, Sc2 +1.44, Sc3 +0.44, Sc4 +0.34, Sc5 +1.38, Sc6 +0.91, Mg1 −0.31 and Mg2 −0.98.", "The atoms' regions have mean volumes, in Å³, of: Sc 17.1, Mg 27.2 and N 15.0.", "The remaining notes are on the crystal's structure and ground state.", "The crystal lies 62 meV per atom above another structure of this formula, one from Alexandria in space group Pm-3m."]}, "run_times": {"this_property": ["Our DFT code, r²SCAN single point with Bader charges, 2 runs (10 atoms, 640 k-points, spin-polarised): 2.3 to 12 min each on 16 vCPUs (AMD EPYC)."]}}